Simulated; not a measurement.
{"formula": "AgAu5Al4", "space_group": "Immm", "property": "plasma frequency and Fermi velocity", "method": {"name": "r²SCAN", "program": "The DFT code and BoltzTraP2 26.3.1", "known_error": "In our tests on 28 metals, its plasma frequencies missed the measured ones by 13% in the median and were mostly too high, most of all in the magnets Fe and FeSn, at 1.7 and 2.6 times the measured."}, "notes": ["BoltzTraP2 interpolated the bands from 3893 irreducible k-points. The sums over the Fermi surface are at 300 K, without spin–orbit coupling. The plasma frequency is Drude's, unscreened. All electrons are taken to have one mean free path λ, which isn't calculated. Correlations that make electrons heavier are left out."], "values": {"plasma_frequency_eV": 5.67, "rms_fermi_velocity_1e5_m_per_s": 8.55, "resistivity_times_mean_free_path_1e-16_ohm_m2": 14.1, "lowest_plasma_frequency_eV": 5.57, "highest_plasma_frequency_eV": 5.78, "resistivity_times_mean_free_path_along_best_axis_1e-16_ohm_m2": 12.5, "resistivity_times_mean_free_path_along_worst_axis_1e-16_ohm_m2": 15.3}, "structure": {"cell": {"a": 2.865, "b": 10.337, "c": 11.862}, "sites": [["Ag", "2a", 0, 0, 0], ["Au", "2c", 0.5, 0.5, 0], ["Au", "8l", 0, 0.3266, 0.338], ["Al", "4g", 0, 0.2852, 0], ["Al", "4i", 0, 0, 0.2765]], "relaxed_in": "r²SCAN", "starting_structure": "a calculated one from the Alexandria database"}, "ground_state": {"method": "r²SCAN", "program": "dft", "energy_above_hull_meV_per_atom": 111, "magnetic_order": "none"}, "notes_on_the_results": {"notes": ["The plasma frequency is 5.78 eV along a, 5.67 along b and 5.57 along c, with a root mean square of 5.67. On their own k-mesh, these sums have 0.30 states per eV and atom at the Fermi level.", "The resistivity times λ is 12.5 × 10⁻¹⁶ Ω m² along a, 15.0 along b and 15.3 along c, with a harmonic mean of 14.1."]}, "run_times": {"this_property": ["r²SCAN single point with band energies, 13 runs (10 atoms, 324 k-points): from 6 s (bands at 87 k-points) to 34 s (bands at 320 k-points) on 16 vCPUs, summing to 3.7 min.", "BoltzTraP2, band interpolation and Boltzmann transport, 4 runs (10 atoms, 7 bands): from 9 s (202 irreducible k-points) to 14 s (1,364 irreducible k-points) on 4 vCPUs (AMD EPYC), summing to 46 s.", "BoltzTraP2, band interpolation and Boltzmann transport (10 atoms, 7 bands, 3,893 irreducible k-points): 73 s on 32 vCPUs (Intel Xeon).", "Together these used 1.7 vCPU-hours."]}}